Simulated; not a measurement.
{"formula": "Ti4GeN3", "space_group": "P6_3/mmc", "property": "orbital make-up of the electronic states", "method": {"name": "r²SCAN, with Löwdin's projections of the states", "program": "our DFT code", "known_error": "In our tests on 61 crystals, our DFT code and VASP agreed within 0.05 eV on a centre and 1 point on a share nine times in ten, but another choice of orbitals often changes a share by 10 to 60% of itself, and typically moves a centre by 0.1 eV, or by 0.3 for an early metal's d and 0.7 for a metal's p."}, "notes": ["Our DFT code projects the states on free atoms' orbitals, made orthogonal by Löwdin's method, and our own script averages over energy, so counts and shares are approximate.", "A shell's centre is the mean energy of the middle 80% of its filled states, over all its element's atoms, and its marks are the means around their 10% and 90% points. Its count includes its share of the bonds, so a formally empty shell has one too.", "What a shell has below the lowest energy that is counted, as in the 2s bands of N, O and F, is left out, so its count can be short.", "Energies are from the Fermi level, and states are counted down to −12 eV, or −17 for Ge 4s. A shell may have gaps between its marks, so its centre is a mean and needn't be a level. Weight in a distant band can pull a mark far out, and the centre too.", "Densities of states are of both spins, and are converged to about 5%, except beside narrow peaks and in dips. Those at the Fermi level are averaged over about 0.1 eV, so beside a steep edge they take in its tail.", "The rest of the states lies in shells that aren't named, such as most elements' outer s, or in no orbital, as between the atoms. Most metals' empty p shells aren't projected on, so their neighbours' counts and shares take in part of that weight."], "values": {"filled_shells": {"Ti 3d": {"electrons_per_atom": 2.6, "centre_eV": -3.53, "lower_mark_eV": -6.8, "upper_mark_eV": -0.5}, "Ge 4s": {"electrons_per_atom": 1.5, "centre_eV": -9.23, "lower_mark_eV": -11.9, "upper_mark_eV": -4.9}, "Ge 4p": {"electrons_per_atom": 2.9, "centre_eV": -3.86, "lower_mark_eV": -8.2, "upper_mark_eV": -1.8}, "N 2p": {"electrons_per_atom": 4.2, "centre_eV": -5.72, "lower_mark_eV": -7.2, "upper_mark_eV": -4.1}}, "states_at_the_fermi_level_per_eV_per_atom": 0.45, "mean_states_per_eV_per_atom_in_ranges_from_the_fermi_level": {"−1.5 to 0 eV": 0.33, "−0.3 to 0 eV": 0.35, "0 to 0.3 eV": 0.57, "0 to 1.5 eV": 0.75}, "shares_at_the_fermi_level_percent": {"Ti 3d": 81, "N 2p": 8, "Ge 4p": 7, "Ge 4s": 1, "the rest": 2}, "states_at_the_fermi_level_per_eV_per_atom_of_its_element": {"Ti 3d": 0.73, "Ge 4s": 0.049, "Ge 4p": 0.26, "N 2p": 0.095}}, "structure": {"cell": {"a": 3.008, "c": 22.652}, "sites": [["Ti", "4e", 0, 0, 0.1582], ["Ti", "4f", "1/3", "2/3", 0.055], ["Ge", "2c", "1/3", "2/3", 0.25], ["N", "2a", 0, 0, 0], ["N", "4f", "1/3", "2/3", 0.6078]], "relaxed_in": "r²SCAN", "starting_structure": "a calculated one, made by putting other elements into a structure from the Materials Project or the Crystallography Open Database and relaxing it with the learned potential PET-OMat"}, "ground_state": {"method": "r²SCAN", "program": "our DFT code", "energy_above_hull_meV_per_atom": 10, "magnetic_order": "none"}, "notes_on_the_results": {"notes": ["Within 1.5 eV of the Fermi level the density of states, per eV and atom and averaged over about 0.1 eV, is highest (1.11) at the upper end of that range. Within 1.5 eV of the Fermi level it is lowest (0.20) at the lower end of that range."]}, "run_times": {"this_property": ["Our DFT code, r²SCAN single point with density of states (16 atoms, 588 k-points, 1,875-point k-mesh for the density of states): 16 s on 16 vCPUs (AMD EPYC)."]}}